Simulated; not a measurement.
{"step": "RuCl4* + Al* → RuCl3* + AlCl*", "face": "RuAl(110)", "about": "Part of a network of reactions for the thermal atomic layer deposition of RuAl on itself. The slab was cut from the crystal at rev-vdW-DF2's lattice (a = 2.993 Å), and is 6.3 Å thick, with its lowest 50% of atoms held and Al and Ru outermost. In rev-vdW-DF2 its surface energy is 42% above that of the lowest face that was tried, (100), at chemical potentials midway between those of the film's equilibria with its two neighbouring solids. In rev-vdW-DF2's tests of this slab with Cl, CO and an adatom, a finer k-mesh than the energies' moved an energy of adsorption by up to 0.007 eV (0.4%), a wider cell (where the site was the same) by 0.01 eV (0.6%), and more held layers by 0.05 eV (2.7%), where the percentages are of those energies' mean size. The clean slab has no moment in rev-vdW-DF2, but r²SCAN+rVV10 has a magnetic state that is 1 meV an atom lower, which isn't used.", "method": "Plane-wave PAW DFT in our DFT code. rev-vdW-DF2 made the structures and vibrations, from starts that learned potentials proposed, and r²SCAN+rVV10, optB88-vdW and RPBE are single points on those structures. optB88-vdW is close kin to rev-vdW-DF2, so their agreement shows little, and RPBE has no dispersion, so it binds large fragments too weakly. A star marks what is adsorbed. Each fragment is alone in its cell on a clean face, where a film that grows is crowded and rough. Energies are electronic, with no zero-point energy unless they say so. The slab is Al32Ru32, with its lowest 32 atoms held, in a cell of 1.01 nm² by 22.5 Å, with a dipole correction. Its k-mesh is 2×2 shifted for structures and 3×3 for energies, which are extrapolated from a Gaussian smearing of 0.2 eV. Each energy had a search for lower electronic states. rev-vdW-DF2's also tested for a magnet, and the other methods have spin only where it found one. Wavenumbers are with the slab held still, so by the reduced mass the stretch of a bond to one of its atoms is too low, by up to about half where that atom is much the lighter. Reactants and products are each at their lowest found, and apart, from runs that aren't among those timed here. For a metal complex that any cycle doses, a whole silane, H2, O2, O3 and N2O, that is only among the forms in which it lands from the gas. Atoms count as bonded within 1.22 times the sum of their covalent radii plus 0.1 Å, and hollows of different stacking aren't told apart.", "search": "The learned potential PET-MAD began 18 scans and 40 guesses with the bonds half made, and refined the lowest, which it also tried at 24 other places. Another learned potential climbed from 32 copies of the lowest tops. DFT tried 3 of the lowest paths, and a lower one may exist. Moves between sites and conformers are taken to be faster than the step. One calculator jumped between all these structures, which is the likely cause of any warning on its trajectory's energy.", "known_errors": ["Against 15 barriers of small molecules on Ru, Rh, Ir and NiAl, derived from measurements (three are those of functionals that match molecular beams, one of them RPBE), the mean absolute error was 0.41 eV (46% of the mean size) in rev-vdW-DF2, 0.50 (55%) in r²SCAN+rVV10, 0.35 (39%) in optB88-vdW and 0.16 (18%) in RPBE. On average rev-vdW-DF2 put the 7 from the gas 0.56 eV (77%) too low, the 5 splittings on the surface 0.29 eV (31%) too low and the 3 recombinations 0.28 eV (22%) too high. In rev-vdW-DF2, 29 differences between them of over 0.2 eV (0.87 on average) were 58% off, and 86% had the right sign. So rev-vdW-DF2 missed our pass mark (0.2 eV and 25%, with differences under 50% off and 85% right in sign). RPBE met it. Trends between faces are barely tested. No measured case had a halogen, a precursor or a large ligand, or was on Mo or a silicide.", "In all 26 whole reactions that were checked against tabulated enthalpies (of metal halides, carbonyls and RuO₄), all four methods put the way from the gaseous precursor to the film too far uphill, by a mean 1.6 to 1.9 eV a molecule (47% to 57% of the mean size). Their spread doesn't show this error, and how it's shared among the steps is unknown.", "A random 162 steps were searched again on PET-MAD alone, about three times as hard and from another seed. In rev-vdW-DF2 its top was over 0.1 eV lower (about 14% of a typical barrier) in 24, and that much higher in 11. Only 10 of the lower ones were converged saddles that lead to the products, and those were at most 0.5 eV lower.", "As a test of the program alone, VASP made r²SCAN+rVV10 single points on the same structures for 1099 steps of smaller fragments without spin. Its barriers differed from our DFT code's by a mean 0.004 eV (0.6% of their mean size), and by at most 0.03."], "outcome": "The top is a saddle that was converged on DFT's forces, with a negative curvature along its mode. DFT relaxations from its two sides gave the structures before and after it. Those could stop at 0.05 eV/Å, so either may be a shelf and no true minimum.", "top_above_the_reactants_eV": {"rev-vdW-DF2": 0.63, "r²SCAN+rVV10": 0.66, "optB88-vdW": 0.68, "RPBE": 0.8, "range": "0.17 eV, 25% of their mean size (0.05 eV without RPBE)"}, "reaction_energy_eV": {"rev-vdW-DF2": -0.03, "r²SCAN+rVV10": -0.06, "optB88-vdW": 0.0, "RPBE": -0.3, "range": "0.30 eV, of values near zero (0.06 eV without RPBE)", "signs": "too near zero to tell"}, "rates": {"about": "By transition-state theory, at kT/h over the highest in free energy of the top and the two sides, with no tunnelling, diffusion or count of equivalent paths. Where two fragments meet, a constant is per site, and is to be multiplied by both coverages. The adsorbate's atoms vibrate harmonically on a rigid slab, with imaginary modes and those under 50 cm⁻¹ raised to that, which understates the entropy of what is loosely bound.", "°C": [200, 300, 400], "forward": {"rev-vdW-DF2_zero_point_change_to_the_top_eV": -0.05, "rev-vdW-DF2_prefactor_over_the_top_at_300_°C_per_s": "2.7e+13", "log10_rate_constant_per_s": {"rev-vdW-DF2": [7.2, 8.3, 9.1], "r²SCAN+rVV10": [6.9, 8.1, 8.9], "optB88-vdW": [6.7, 7.9, 8.8], "RPBE": [5.3, 6.8, 7.8], "range": [1.9, 1.5, 1.3], "range_without_RPBE": [0.5, 0.4, 0.3]}}, "backward": {"rev-vdW-DF2_zero_point_change_to_the_top_eV": -0.02, "rev-vdW-DF2_prefactor_over_the_top_at_300_°C_per_s": "2.2e+12", "log10_rate_constant_per_s": {"rev-vdW-DF2": [5.6, 6.8, 7.6], "r²SCAN+rVV10": [4.9, 6.2, 7.1], "optB88-vdW": [5.3, 6.6, 7.4], "RPBE": [0.9, 2.9, 4.3], "range": [4.7, 3.9, 3.3], "range_without_RPBE": [0.7, 0.6, 0.5]}}}, "in_rev-vdW-DF2": {"apart": {"RuCl4*": "Ru to 1 Al; Cl to 1 Ru (×4)", "Al*": "Al to 2 Al and 2 Ru", "AlCl*": "Al to 2 Al and 2 Ru", "RuCl3*": "Ru to 2 Al and 2 Ru; Cl to 1 Ru; Cl to 2 Ru (×2)"}, "along_the_path": {"before": {"eV_against_the_top_on_the_structures_mesh": -0.03, "parting_Ru1–Cl3_Å": 2.43, "forming_Cl3–Al6_Å": 2.94, "bonded": "Ru to 2 Al and 2 Ru; Cl to 2 Ru (×2); Cl to 1 Ru; Cl to 1 Al and 1 Ru; Al to 2 Al and 2 Ru"}, "top": {"eV_against_the_top_on_the_structures_mesh": 0.0, "parting_Ru1–Cl3_Å": 2.66, "forming_Cl3–Al6_Å": 2.54, "bonded": "Ru to 2 Al and 2 Ru; Cl to 2 Ru (×2); Cl to 1 Ru; Cl to 1 Al and 1 Ru; Al to 2 Al and 2 Ru"}, "after": {"eV_against_the_top_on_the_structures_mesh": -0.69, "parting_Ru1–Cl3_Å": 5.55, "forming_Cl3–Al6_Å": 2.11, "bonded": "Ru to 2 Al and 2 Ru; Cl to 2 Ru (×2); Cl to 1 Ru; Al to 2 Al and 2 Ru"}}, "at_the_top": {"bonds_to_the_slab_Å": {"Ru1–Al(s)": [2.55, 2.55], "Ru1–Ru(s)": [2.86, 2.87], "Cl2–Ru(s)": [2.44, 2.61], "Cl3–Ru(s)": [2.62], "Cl4–Ru(s)": [2.43, 2.69], "Cl5–Ru(s)": [2.51], "Cl5–Al(s)": [2.77], "Al6–Ru(s)": [2.38, 2.54], "Al6–Al(s)": [2.92, 2.92]}, "own_bonds_Å": {"Ru1–Cl2": 2.4, "Ru1–Cl3": 2.66, "Ru1–Cl4": 2.38, "Ru1–Cl5": 2.44, "Cl3–Al6": 2.54}, "bader_charge_e": -0.99, "bader_charges_e": {"Ru1": -0.04, "Cl2": -0.46, "Cl3": -0.64, "Cl4": -0.45, "Cl5": -0.49, "Al6": 1.09}, "work_function_eV": {"clean": 4.91, "with_it": 4.87}, "d_band_centre_of_the_bonded_atoms_when_clean_eV": -0.83, "largest_move_of_a_slab_atom_Å": 0.16, "wavenumbers_cm-1": "101i 60 64 73 108 119 125 129 142 156 171 183 186 209 218 241 263 281", "structure_Å": "Ru1 0.00 0.00 1.94; Cl2 -2.39 0.04 2.12; Cl3 -0.12 -2.60 2.50; Cl4 2.37 -0.08 2.16; Cl5 0.12 2.41 2.27; Al6 -0.94 -4.95 1.96; Al(s) 0.82 1.24 -0.14; Al(s) -0.80 -1.23 -0.14; Ru(s) -1.80 1.17 0.03; Ru(s) 1.80 -1.16 0.05; Ru(s) -3.44 -1.16 0.06; Ru(s) 0.09 -3.60 0.08; Ru(s) 3.43 1.16 0.02; Ru(s) -0.04 3.64 0.09; Al(s) 0.83 -6.11 -0.04; Al(s) -2.59 -3.61 -0.04; Ru(s) -1.78 -6.07 0.04"}}, "run_times": ["a search for a fragment's poses with the learned potential PET-MAD (69 atoms): 853 s on 16 vCPUs (Intel Xeon).", "a search for a step's saddles with the learned potential PET-MAD (70 atoms): 695 s on 16 vCPUs (Intel Xeon).", "rev-vdW-DF2 search for a saddle and its ends in our DFT code, with the learned potential PET-MAD choosing the steps, 2 runs (70 atoms): 300 to 1,436 s each on 16 vCPUs (AMD EPYC, Intel Xeon).", "rev-vdW-DF2 relaxation of a slab in our DFT code (64 atoms): 22 s on 16 vCPUs (AMD EPYC).", "rev-vdW-DF2 single point on a slab in our DFT code, with a search for lower electronic states, 3 runs (64 to 70 atoms): 40 to 566 s each on 16 vCPUs (AMD EPYC, Intel Xeon).", "r²SCAN+rVV10 single point on a slab in our DFT code, with a search for lower electronic states, 2 runs (64 to 70 atoms): 60 to 123 s each on 16 vCPUs (AMD EPYC).", "optB88-vdW single point on a slab in our DFT code, with a search for lower electronic states, 2 runs (64 to 70 atoms): 61 to 81 s each on 16 vCPUs (Intel Xeon).", "RPBE single point on a slab in our DFT code, with a search for lower electronic states, 2 runs (64 to 70 atoms): 22 to 91 s each on 16 vCPUs (Intel Xeon).", "searches for saddles and their ends with a learned potential, and not DFT (70 atoms): 22 s on one shared H100.", "rev-vdW-DF2 force constants of an adsorbate by finite differences in our DFT code (70 atoms): 613 s on 16 vCPUs (Intel Xeon)."]}